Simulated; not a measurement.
{"formula": "Na14Zn2S9", "space_group": "P-3", "property": "effective masses", "method": {"name": "r²SCAN without spin–orbit coupling or phonons, as the bare bands' conductivity masses, averaged over each edge's carriers at 300 K", "program": "The DFT code and BoltzTraP2 26.3.1", "known_error": "We have no test on bands as narrow as its holes', whose masses depend strongly on the functional, and whose real carriers often hop as small polarons, while in our tests the electrons' masses of 12 semiconductors were 8% off HSE06's."}, "notes": ["A carrier's mass is the harmonic mean over directions.", "The distance to the next band is the least at one k-point, among the states within 0.1 eV of the edge.", "The remaining notes are on the crystal's structure and ground state.", "The gap in r²SCAN is typically 20 to 30% too narrow, by our tests."], "structure": {"cell": {"a": 7.793, "c": 10.959}, "sites": [["Na", "2c", 0, 0, 0.2509], ["Na", "6g", 0.0278, 0.3547, 0.0909], ["Na", "6g", 0.0612, 0.6854, 0.4066], ["Zn", "2d", "1/3", "2/3", 0.7398], ["S", "1a", 0, 0, 0], ["S", "2d", "1/3", "2/3", 0.959], ["S", "6g", 0.0588, 0.6959, 0.6639]], "relaxed_in": "r²SCAN", "starting_structure": "a calculated one from the Alexandria database"}, "values": {"electron_mass_mₑ": 0.31, "electron_masses_by_direction_mₑ": {"in the ab plane": 0.31, "along c": 0.32}, "electron_density_of_states_mass_mₑ": 0.31, "effective_density_of_conduction_states_at_300_K_per_cm3": 4.2e+18, "conduction_bottom_at": "Γ", "distance_to_the_next_conduction_band_eV": 1.38, "hole_mass_mₑ": 6.3, "hole_masses_by_direction_mₑ": {"in the ab plane": 5.1, "along c": 12}, "hole_density_of_states_mass_mₑ": 9.9, "effective_density_of_valence_states_at_300_K_per_cm3": 7.8e+20, "valence_top_at": "Γ", "distance_to_the_next_valence_band_eV": 0.0}, "ground_state": {"method": "r²SCAN", "program": "dft", "energy_above_hull_meV_per_atom": 20, "magnetic_order": "none"}, "run_times": {"this_property": ["r²SCAN single point with band energies, 6 runs (25 atoms, 18 k-points): from 4 s (bands at 17 k-points) to 50 s (bands at 320 k-points) on 16 vCPUs, summing to 2.2 min.", "BoltzTraP2, band interpolation and Boltzmann transport (25 atoms, 13 bands, 463 irreducible k-points): 9 s on 4 vCPUs (AMD EPYC).", "Together these used 36 vCPU-minutes."]}}